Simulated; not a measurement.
{"property": "binding of a point defect to a dislocation", "host": "InP", "host_structure": "zinc-blende", "dislocation": "perfect 60° dislocation", "burgers_vector": "1/2⟨110⟩, 4.18 Å long", "line": "⟨110⟩", "glide_plane": "{111}", "core": "P core", "form": "glide set, with a 5/7 ring and a single period (rings as seen along the line)", "defect": "Cr in place of In", "series": ["Substitutes for In, and its vacancy, at the perfect 60° dislocation (P core) in InP, by defect", "Cr in place of In at the dislocations of InP, by dislocation"], "definition": "The defect's energy in the perfect crystal less that at its best place found at the core, each over the same cell without it, so that a positive value means attraction. The defect is defined by the atoms added and removed, and may take any shape. The main value has the Fermi level 63% of the way up each method's own gap, which is about as near to the middle as the clean cores stay neutral in HSE06, and on each side the charge that HSE06 makes stable there, among those found. The cores' own bands keep their filling.", "cell": "A periodic cell of 576 atoms, 16.7 Å long along the line, has two straight dislocations of opposite sign. Each lies 20 Å from the nearest other, and the cell was strained to cancel its mean stress, except along the line. They were begun undissociated, and the cell is too small for widely split partials. The two cores are chemically unlike, and can carry opposite charges, which shifts each one's electrostatic potential. One dislocation takes the defect.", "method": "Plane-wave PAW DFT in our DFT code, at 0 K, with no vibrations or spin–orbit coupling. Every run has a cutoff of 330 eV (the middle of its fade, and below the program's default for many elements) and Gaussian smearing of 0.01 eV. r²SCAN relaxed the structures, at its own lattice. The values in HSE06 and a dielectric-dependent r²SCAN hybrid (10.3% exact exchange, which is 1/ε∞ in r²SCAN) are single points on those. Each supercell's energy follows our DFT code's search for lower electronic states, magnetic ones included. The reference is a perfect supercell of 576 atoms with the same length along the line. Forces are under 0.02 eV/Å, at the k-point (¼, ¼, ¼). Charged cells have Kumagai and Oba's correction, with r²SCAN's static permittivity (a mean of 12.7), and the two cells are aligned by the potential at the atoms farthest from the cores. A charge counts only where our own test finds its carriers bound to the defect, and not spread through the cell or along a core. A carrier that only a hybrid's own relaxation would trap is missed.", "search": "At the core the learned potential PET-OMat made 57 relaxations, from unlike sites and from random leaps. At each charge of the main search another learned potential relaxed 37 starts. DFT relaxed 15 structures: the lowest of those and some sites picked for their strain or bonding, and at other charges its own lowest and some with a bond opened. The perfect crystal was searched likewise, with 4 in DFT. At the charge +1 at the core, HSE06 was also run on a structure of higher spin (5 P at 2.44–2.89 Å, 2.7 Å from the core's middle), which in r²SCAN has 4 μB and lies 0.09 eV above the best. Each hybrid that ran at that charge takes the lower of the two, which in HSE06 and the dielectric-dependent r²SCAN hybrid is that structure.", "known_errors": "This kind of calculation missed its small check against measurements. In Si, r²SCAN binds neutral O 44% and neutral B 90% more strongly than measured, and neutral Au 53% more weakly, though measurements average over sites. A weaker check of sites, mostly against images of nitride alloys, passed with 9 of 10: in eight cases in GaN, AlN and diamond (four from one experiment) r²SCAN puts the solute on the observed side of the core, as its size alone would, and in GaN it picks the dislocation that gathers more Al, but not the one that gathers more Mg. Binding energies in other hosts, and the charge levels, are unchecked. In 15 repeats, a cell with 1.8 times the atoms changed r²SCAN's binding by 0.025 eV (3%) on average, and by up to 0.08 eV (20%) for a charged dopant in GaAs. In 5, a longer line changed it by 0.016 eV (1%) on average. In 29 random cases, two searches from different seeds, one twice as wide and neither with exchanges of atoms, gave main values within 0.05 eV in 25. For a vacancy and an interstitial in SiC they differed by 0.6 and 0.7 eV (19 and 66%). In 6 cases the energy at some charge differed by over 0.1 eV, so the other charges and the levels are less sure. On 67 bindings in 14 semiconductors, r²SCAN in VASP differed by 0.024 eV (2%) on average, and at most by 0.18 eV (43%), for Cu in InP. That leaves out five in which VASP ended in another spin state, and those in which it gave no value. In 58 tests of r²SCAN, PBEsol and RPBE on small cells, these settings gave forces within 0.5% of those at 600 eV with the default cores.", "doubts": ["A charged defect's binding here includes the electrostatic potential of a charged line, which depends on the distance to the other core, and in a real crystal on its screening.", "Some of these results are doubtful; see the notes after them."], "charge": {"at_the_core": 1, "in_the_perfect_crystal": -1}, "binding_energy_eV": {"r²SCAN": 1.1, "HSE06": 1.21, "dielectric-dependent r²SCAN hybrid": 0.95}, "agreement": "All find attraction. They span 0.26 eV, or 24% of their mean size.", "by_charge": {"+2": {"r²SCAN at the core": "5 P at 2.37–2.77 Å, 3.0 μB", "r²SCAN in the perfect crystal": "not calculated"}, "+1": {"r²SCAN at the core": "5 P at 2.33–2.65 Å, 2.0 μB", "r²SCAN in the perfect crystal": "4 P at 2.34 Å, 2.0 μB", "binding_eV": {"r²SCAN": 1.23, "HSE06": 1.9}}, "0": {"r²SCAN at the core": "5 P at 2.35–2.67 Å, 3.0 μB", "r²SCAN in the perfect crystal": "4 P at 2.39–2.41 Å, 3.0 μB", "binding_eV": {"r²SCAN": 0.9, "HSE06": 0.97}}, "−1": {"r²SCAN at the core": "5 P at 2.36–2.66 Å, 4.0 μB", "r²SCAN in the perfect crystal": "4 P at 2.41–2.45 Å, 4.0 μB", "binding_eV": {"r²SCAN": 0.76, "HSE06": 0.71}}, "−2": {"r²SCAN at the core": "not calculated", "r²SCAN in the perfect crystal": "4 P at 2.43 Å, 5.0 μB, and metastable, as freeing carriers to a band gains 0.40 eV"}}, "charge_levels": {"about": "Transitions between the charges that count, in eV above the perfect crystal's valence edge, so with no shallow, hydrogen-like ones. HSE06 has only the charges that r²SCAN makes stable, or nearly so, in or near its gap, at the core or in the crystal. The core's are given only within the window in which the clean core stays neutral, as judged by the clean array's bands and by opening or forming a bond to trap two carriers, with like trials of one.", "r²SCAN": {"crystal's_gap": 1.03, "in_the_perfect_crystal": {"+1/0": 0.33, "0/−1": 0.84}, "window": [0.53, 0.89], "at_the_core": {"+2/0": 0.67}, "binding_eV_with_the_Fermi_level_at_the_window's_ends": [1.18, 0.85]}, "HSE06": {"crystal's_gap": 1.36, "in_the_perfect_crystal": {"+1/0": 0.22, "0/−1": 0.8}, "window": [0.81, 1.2], "at_the_core": {"+1/−1": 1.1}, "binding_eV_with_the_Fermi_level_at_the_window's_ends": [1.31, 0.71]}}, "by_place": {"about": "r²SCAN's binding at each unlike place that it relaxed, with the charge 0 there and in the perfect crystal.", "columns": ["x from the core's middle (Å)", "y", "the clean site's volume (% over the crystal's)", "nearest atoms", "binding (eV)"], "rows": [[-1.5, 0.9, -2.5, "5 P at 2.35–2.67 Å", 0.9], [1.6, -2.1, -6.5, "5 P at 2.37–2.61 Å", 0.7], [1.7, -2.4, -6.5, "4 P at 2.29–2.38 Å", 0.62], [-8.3, 11.5, 0.0, "4 P at 2.39–2.40 Å", 0.06, "between the dislocations"], [1.3, 4.3, 8.2, "4 P at 2.43–2.55 Å", -0.13]]}, "structures_in_r²SCAN": {"about": "Of the main states. Atoms are given in Å from the guest, with z along the line, and at the core y normal to {111}. The crystal's nearest neighbours are 2.56 Å apart. A Löwdin charge depends on its basis, and suits only a comparison of the two places.", "clean_core": {"period_ang": 4.18, "in_8.35_ang_of_line": {"rings_of_3_4_5_or_7_atoms": {"5": 2, "7": 6}, "atoms_without_their_four_usual_neighbours": {"P bonded to 2 In and 1 P": 2, "P bonded to 3 In and 1 P": 2}}, "shortest_and_longest_bonds_ang": {"In–P": [2.49, 2.72], "P–P": [2.21, 2.21]}, "least_and_greatest_bond_angle_deg": [83, 136]}, "at_the_core": {"ang_from_the_core's_middle": 2.7, "side": "the extra half-plane's (compressed)", "clean_site's_Voronoi_volume_percent_over_the_crystal's": -6.5, "clean_site's_neighbours": {"P": 4}, "electron's_potential_energy_at_the_clean_site_over_the_far_atoms'_eV": 0.39, "nearest_atoms": "5 P at 2.33–2.65 Å", "ang_off_its_site": 0.39, "host_atoms_that_moved_over_0.3_bonds": 2, "Lowdin_charge_e": 0.88, "moment_added_to_the_cell_muB": 2.0, "guest's_Hirshfeld_moment_muB": 2.82, "charge_correction_eV": 0.06, "atoms": ["Cr 0.00 0.00 0.00", "P -0.66 1.79 -1.33", "P -2.04 -1.18 0.10", "P 1.07 -1.37 1.64", "P 1.01 -1.06 -2.07", "P -0.47 1.48 2.15", "In 3.33 -0.31 1.35", "P 2.81 2.21 0.79", "In 1.52 3.17 -1.36", "In -0.01 -0.51 3.78", "P -2.75 2.08 -1.69", "In -3.29 -0.44 -1.94", "In -3.37 -0.44 2.15", "P -2.58 2.00 2.41", "In 3.32 -0.22 -2.72", "In -2.18 -3.71 -0.05", "In 0.01 -0.33 -4.31", "In 1.48 3.05 2.80", "In 1.32 -3.85 1.78", "In 1.26 -3.58 -2.30"]}, "in_the_perfect_crystal": {"nearest_atoms": "4 P at 2.41–2.45 Å", "ang_off_its_site": 0.04, "host_atoms_that_moved_over_0.3_bonds": 0, "Lowdin_charge_e": 0.89, "moment_added_to_the_cell_muB": 4.0, "guest's_Hirshfeld_moment_muB": 3.51, "charge_correction_eV": 0.05, "atoms": ["Cr 0.00 0.00 0.00", "P -0.02 2.41 -0.05", "P 1.18 -0.72 -2.00", "P -2.33 -0.72 0.02", "P 1.16 -0.78 2.01", "In 1.21 -3.27 -2.07", "In -2.40 -3.28 0.01", "In -1.18 3.37 2.02", "In 1.21 -3.32 2.10", "In 2.35 3.37 -0.02", "In 3.57 0.00 2.08", "In 0.02 0.00 4.13", "In -3.60 0.03 -2.04", "In 0.03 0.03 -4.14", "In -3.62 0.02 2.06", "In -1.19 3.41 -2.08", "In 3.60 0.02 -2.11"]}}, "notes_on_the_results": {"doubts": ["The main value in HSE06 and the dielectric-dependent r²SCAN hybrid is for another structure at the core, which was relaxed with 4 μB, while r²SCAN's has 2."]}, "run_times": ["r²SCAN relaxation of the host alone in the dipole's cell, with a search for lower electronic states, in our DFT code (576 atoms): 53 s on one H200.", "a search of a defect's sites and shapes, with the learned potential PET-OMat, 2 runs (576 atoms): 186 to 223 s each on 16 vCPUs (AMD EPYC, AMD EPYC 9755).", "r²SCAN relaxation of the defect in the dipole's cell, with a search for lower electronic states, in our DFT code, 15 runs (576 atoms): 103 to 211 s each on one H100.", "relaxations with a learned potential, and not DFT, 8 runs (576 atoms): 2 to 7 s each on one shared H100.", "r²SCAN relaxation of the host after the guest has left, in the dipole's cell, with a search for lower electronic states, in our DFT code, 7 runs (576 atoms): 52 to 72 s each on one H100.", "HSE06 single point of the defect in the dipole's cell, with a search for lower electronic states, in our DFT code, 5 runs (576 atoms): 165 to 532 s each on one H100.", "HSE06 single point of the host alone in the dipole's cell, with a search for lower electronic states, in our DFT code (576 atoms): 116 s on one H100.", "r²SCAN relaxation of carriers that the clean core traps, in the dipole's cell, with a search for lower electronic states, in our DFT code (576 atoms): 379 s on one H200.", "HSE06 single point of carriers that the clean core traps, in the dipole's cell, with a search for lower electronic states, in our DFT code (576 atoms): 240 s on one H200.", "r²SCAN relaxation of carriers that the clean core traps, in the dipole's cell, with a search for lower electronic states, in our DFT code, 7 runs (576 atoms): 55 to 415 s each on one H100.", "HSE06 single point of carriers that the clean core traps, in the dipole's cell, with a search for lower electronic states, in our DFT code, 2 runs (576 atoms): 127 to 142 s each on one H100.", "dielectric-dependent r²SCAN hybrid single point of the defect in the dipole's cell, with a search for lower electronic states, in our DFT code, 3 runs (576 atoms): 213 to 413 s each on one H100.", "dielectric-dependent r²SCAN hybrid single point of the host alone in the dipole's cell, with a search for lower electronic states, in our DFT code (576 atoms): 153 s on one H100.", "r²SCAN relaxation of the host alone in the perfect supercell, with a search for lower electronic states, in our DFT code (576 atoms): 46 s on one H100.", "r²SCAN relaxation of the defect in the perfect supercell, with a search for lower electronic states, in our DFT code, 4 runs (576 atoms): 89 to 228 s each on one H100.", "HSE06 single point of the defect in the perfect supercell, with a search for lower electronic states, in our DFT code, 3 runs (576 atoms): 152 to 721 s each on one H100.", "HSE06 single point of the host alone in the perfect supercell, with a search for lower electronic states, in our DFT code (576 atoms): 111 s on one H200.", "dielectric-dependent r²SCAN hybrid single point of the defect in the perfect supercell, with a search for lower electronic states, in our DFT code (576 atoms): 660 s on one H100.", "dielectric-dependent r²SCAN hybrid single point of the host alone in the perfect supercell, with a search for lower electronic states, in our DFT code (576 atoms): 148 s on one H200."]}